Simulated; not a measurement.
{"material": "amorphous Be₀.₉Si₀.₁O₁.₁ on 4H-SiC", "family": "amorphous insulators on GaN and silicon carbide", "design": {"channel": "4H-SiC", "host": "Be", "guest": "Si", "share": 0.1, "nitrogen": 0}, "what": "one cell of amorphous Be₀.₉Si₀.₁O₁.₁", "formula": "Be62O76Si7", "method": "Quenched from the melt with the learned potential PET-MAD, which also gave the vibrations, and relaxed with its cell in r²SCAN (our DFT code). The gap with vibrations is from one snapshot, so its difference from the gap at rest is noisy. A gap is at Γ. It passes over one filled level for every 20 anions, and up to as many empty ones that are spread over fewer than ten atoms. The optical permittivity is from r²SCAN in VASP.", "check_against_measurements": {"summary": "Barriers for holes were compared with 18 photoemission values from three groups, mostly of simple oxides on GaN. A change of insulator within one group's values was 0.63 eV off, against 1.03 eV for predicting no change, but among the metal oxides alone it was hardly better than predicting no change. Barriers for electrons failed the same check (1.6 eV off, no better than no change), and oxynitrides, the interface's own dipole and the other properties are unchecked.", "properties": {"barrier for holes": {"bar": "missed, with an error in a change of 0.63 eV, where 0.5 was allowed and predicting no change gives 1.03", "least_change_taken_as_resolved": "0.65 eV"}}, "failed": {"barrier for electrons": "an error in a change of 1.63 eV, against a bar of 0.50 and 1.60 for predicting no change"}}, "known_limit": "Against 12 measured cases on GaN and SiC, ten of this method's conduction edges were within about 0.8 eV, as often high as low. MgO's was about 3 eV too low, and that of an oxide of Al and Ti 1.5 eV too high. So a change in the barrier for electrons between insulators was no better than predicting none.", "caveats": ["By our own rule, a cell is partly crystallised if its cations' strongest Bragg peak is over half a perfect crystal's. Glassy ones have 0.15 to 0.4 of it, and some lie between.", "The hybrid's gaps of these glasses can miss those of real films by about 2 eV either way. Silica's is 9.9 eV against a measured 8.9 (Afanas'ev and Stesmans, 2000), and MgO's barriers on GaN are 2.3 eV for holes and 0.1 for electrons, against a measured 1.2 and 2.8 (Supardan and colleagues, 2019)."], "quench_ps": 14.4, "partly_crystallised": false, "density_g_cm3": 2.35, "optical_permittivity_zz": 2.575, "gap_ev": {"r2scan": 5.572, "hse06": 6.721, "dielectric_dependent_pbe0": 8.854, "dielectric_dependent_pbe0_with_vibrations": 8.331}, "cations": {"Be": {"anions_around": 3.403, "median_bond_angstrom": 1.593}, "Si": {"anions_around": 4.0, "median_bond_angstrom": 1.635}}, "largest_force_left_ev_angstrom": 0.031, "structure_from_learned_potential": {"lattice_angstrom": [[11.149, 0.0, 0.0], [0.0, 11.149, 0.0], [0.0, 0.0, 11.149]], "sites_fractional": [["O", 0.305, 0.5712, 0.7682], ["O", 0.3731, 0.7714, 0.3905], ["O", 0.845, 0.667, 0.7293], ["Be", 0.7509, 0.9092, 0.9643], ["O", 0.9558, 0.3143, 0.7218], ["O", 0.2899, 0.9488, 0.2325], ["O", 0.2357, 0.4179, 0.6114], ["O", 0.0447, 0.2048, 0.9852], ["O", 0.687, 0.9871, 0.2007], ["O", 0.3007, 0.0803, 0.811], ["Be", 0.9161, 0.4662, 0.0323], ["O", 0.7989, 0.4169, 0.3019], ["O", 0.3912, 0.9256, 0.6402], ["Be", 0.3557, 0.7859, 0.6653], ["Be", 0.8403, 0.3688, 0.6589], ["O", 0.6101, 0.7934, 0.4713], ["O", 0.4537, 0.5375, 0.4272], ["Be", 0.5739, 0.0606, 0.9028], ["O", 0.5124, 0.6028, 0.9867], ["Be", 0.6432, 0.8981, 0.7533], ["Be", 0.3628, 0.649, 0.4642], ["O", 0.1938, 0.2844, 0.1704], ["Si", 0.5465, 0.2788, 0.0103], ["Si", 0.9086, 0.2224, 0.0266], ["O", 0.8091, 0.6529, 0.4417], ["Be", 0.887, 0.981, 0.863], ["Be", 0.2586, 0.0496, 0.9414], ["Be", 0.0855, 0.771, 0.6416], ["O", 0.6328, 0.3836, 0.9537], ["Be", 0.0266, 0.8277, 0.266], ["Si", 0.511, 0.5209, 0.2931], ["O", 0.416, 0.5579, 0.1931], ["Be", 0.3229, 0.228, 0.1419], ["Be", 0.4034, 0.1926, 0.801], ["O", 0.6402, 0.5907, 0.2805], ["O", 0.0035, 0.7488, 0.1639], ["O", 0.6942, 0.6097, 0.8764], ["Be", 0.041, 0.9708, 0.7158], ["O", 0.4324, 0.6769, 0.6082], ["Be", 0.6067, 0.0304, 0.3132], ["Be", 0.5836, 0.5115, 0.8897], ["Be", 0.1306, 0.7033, 0.4409], ["Be", 0.3618, 0.0303, 0.3256], ["Be", 0.7738, 0.5567, 0.5353], ["O", 0.3452, 0.8029, 0.8262], ["Be", 0.8541, 0.8079, 0.7237], ["Be", 0.1396, 0.3239, 0.2862], ["O", 0.1503, 0.6983, 0.8948], ["O", 0.7442, 0.9904, 0.4167], ["O", 0.0419, 0.5414, 0.0474], ["O", 0.6746, 0.803, 0.0304], ["O", 0.6796, 0.0344, 0.9785], ["O", 0.1982, 0.1924, 0.5974], ["O", 0.881, 0.4655, 0.8935], ["O", 0.0824, 0.055, 0.1578], ["Be", 0.5454, 0.2381, 0.2618], ["O", 0.5802, 0.3622, 0.5627], ["Be", 0.7622, 0.5289, 0.2336], ["Be", 0.2785, 0.9568, 0.5642], ["O", 0.8372, 0.5709, 0.1203], ["O", 0.9611, 0.0644, 0.7771], ["Be", 0.27, 0.836, 0.3107], ["Be", 0.4862, 0.8454, 0.4027], ["Be", 0.3292, 0.3847, 0.964], ["Si", 0.3838, 0.6067, 0.0596], ["Be", 0.9027, 0.3564, 0.2388], ["Be", 0.4318, 0.5793, 0.7131], ["Be", 0.0272, 0.7577, 0.8707], ["Be", 0.9698, 0.2127, 0.4038], ["Be", 0.9876, 0.4132, 0.8133], ["O", 0.6363, 0.9844, 0.6236], ["O", 0.2838, 0.512, 0.9981], ["O", 0.9194, 0.7028, 0.9416], ["Be", 0.7049, 0.093, 0.104], ["O", 0.6214, 0.7691, 0.7099], ["O", 0.5254, 0.9706, 0.8102], ["Be", 0.7957, 0.9271, 0.2916], ["O", 0.3157, 0.3344, 0.8292], ["O", 0.8392, 0.4368, 0.5397], ["O", 0.2157, 0.9293, 0.988], ["Be", 0.7593, 0.3619, 0.87], ["Be", 0.9444, 0.0063, 0.1137], ["O", 0.3989, 0.2849, 0.4896], ["Be", 0.5751, 0.7004, 0.5961], ["Be", 0.2209, 0.992, 0.1203], ["O", 0.0246, 0.7226, 0.5303], ["O", 0.6074, 0.2119, 0.1246], ["O", 0.8324, 0.234, 0.9011], ["O", 0.2723, 0.1252, 0.0543], ["O", 0.2261, 0.3545, 0.3945], ["O", 0.0544, 0.1051, 0.4093], ["O", 0.4141, 0.3256, 0.0558], ["Be", 0.0398, 0.0383, 0.2902], ["Be", 0.1623, 0.0936, 0.4976], ["O", 0.8985, 0.3482, 0.1006], ["Be", 0.7021, 0.6557, 0.7337], ["O", 0.0059, 0.8347, 0.7489], ["O", 0.5205, 0.4917, 0.7646], ["Be", 0.7078, 0.7013, 0.3585], ["Be", 0.8388, 0.6078, 0.8599], ["O", 0.5069, 0.1829, 0.9055], ["O", 0.2175, 0.7552, 0.6559], ["Be", 0.9284, 0.1993, 0.7948], ["Be", 0.347, 0.2766, 0.362], ["Be", 0.1478, 0.5594, 0.9526], ["Si", 0.2412, 0.4409, 0.7557], ["Be", 0.4987, 0.2549, 0.5845], ["O", 0.0061, 0.3132, 0.3156], ["O", 0.3251, 0.7345, 0.0637], ["Be", 0.6278, 0.6883, 0.9726], ["Be", 0.3889, 0.9307, 0.7898], ["O", 0.4689, 0.1622, 0.6775], ["O", 0.1375, 0.8032, 0.3447], ["Be", 0.6211, 0.4446, 0.6705], ["Be", 0.8909, 0.7342, 0.5152], ["Be", 0.2647, 0.2958, 0.5425], ["Si", 0.9511, 0.6551, 0.0775], ["O", 0.1533, 0.9894, 0.6372], ["O", 0.1158, 0.4644, 0.8296], ["O", 0.2251, 0.6027, 0.4524], ["Si", 0.7026, 0.9014, 0.527], ["O", 0.7786, 0.8996, 0.8137], ["Be", 0.2205, 0.4729, 0.4784], ["O", 0.8266, 0.8448, 0.5799], ["Be", 0.2678, 0.8042, 0.9598], ["O", 0.6227, 0.1641, 0.3506], ["Be", 0.6831, 0.8495, 0.1587], ["O", 0.8525, 0.1266, 0.1208], ["O", 0.8385, 0.2237, 0.4438], ["O", 0.897, 0.9447, 0.9949], ["O", 0.6602, 0.5805, 0.6113], ["Be", 0.5064, 0.0265, 0.6678], ["O", 0.7454, 0.7965, 0.2688], ["O", 0.7298, 0.3793, 0.737], ["Be", 0.7382, 0.1393, 0.4139], ["O", 0.2785, 0.0278, 0.4493], ["Be", 0.2172, 0.1028, 0.6973], ["Be", 0.4965, 0.3973, 0.4597], ["O", 0.3929, 0.1882, 0.2655], ["O", 0.4921, 0.9695, 0.3526], ["Be", 0.2441, 0.7025, 0.7871], ["Be", 0.8145, 0.3628, 0.4293], ["O", 0.5278, 0.3762, 0.3091], ["O", 0.9367, 0.9429, 0.2659], ["Be", 0.1375, 0.1788, 0.0904]]}, "structure_after_r2scan": {"lattice_angstrom": [[10.986, 0.095, 0.013], [0.095, 11.397, 0.072], [0.013, 0.072, 11.125]], "sites_fractional": [["O", 0.3003, 0.5744, 0.756], ["O", 0.3783, 0.7667, 0.3845], ["O", 0.8467, 0.6694, 0.7308], ["Be", 0.7486, 0.9068, 0.9663], ["O", 0.9575, 0.3115, 0.7264], ["O", 0.2906, 0.9471, 0.2367], ["O", 0.2312, 0.4183, 0.6061], ["O", 0.0435, 0.2038, 0.9824], ["O", 0.6835, 0.9868, 0.1992], ["O", 0.2796, 0.1176, 0.8135], ["Be", 0.9168, 0.4635, 0.0331], ["O", 0.7974, 0.4139, 0.3029], ["O", 0.3943, 0.9137, 0.6456], ["Be", 0.3519, 0.7813, 0.6272], ["Be", 0.8422, 0.3668, 0.6596], ["O", 0.6107, 0.7955, 0.4753], ["O", 0.4546, 0.5326, 0.4261], ["Be", 0.5722, 0.0618, 0.9022], ["O", 0.5124, 0.607, 0.9914], ["Be", 0.6463, 0.8957, 0.7523], ["Be", 0.3659, 0.6436, 0.4555], ["O", 0.1881, 0.2855, 0.1661], ["Si", 0.5461, 0.2793, 0.0059], ["Si", 0.9066, 0.2231, 0.028], ["O", 0.8138, 0.6514, 0.4424], ["Be", 0.8814, 0.9821, 0.8657], ["Be", 0.2623, 0.0606, 0.9384], ["Be", 0.0849, 0.7734, 0.6445], ["O", 0.63, 0.3862, 0.953], ["Be", 0.0243, 0.8235, 0.262], ["Si", 0.5149, 0.517, 0.2929], ["O", 0.4151, 0.5495, 0.1942], ["Be", 0.3225, 0.2343, 0.1392], ["Be", 0.3966, 0.1996, 0.7996], ["O", 0.642, 0.591, 0.2807], ["O", 0.9943, 0.7379, 0.1706], ["O", 0.6949, 0.6113, 0.8792], ["Be", 0.0399, 0.973, 0.7253], ["O", 0.4348, 0.6748, 0.599], ["Be", 0.6025, 0.0316, 0.311], ["Be", 0.5827, 0.5163, 0.8927], ["Be", 0.1307, 0.7039, 0.4388], ["Be", 0.3566, 0.0112, 0.3406], ["Be", 0.777, 0.5545, 0.5342], ["O", 0.3546, 0.7871, 0.8476], ["Be", 0.8554, 0.8079, 0.7251], ["Be", 0.1375, 0.3259, 0.283], ["O", 0.1436, 0.6904, 0.8869], ["O", 0.7469, 0.9897, 0.4161], ["O", 0.0424, 0.5387, 0.0475], ["O", 0.6704, 0.804, 0.0321], ["O", 0.6796, 0.0329, 0.9772], ["O", 0.1886, 0.1969, 0.5845], ["O", 0.8811, 0.4647, 0.8944], ["O", 0.0842, 0.0542, 0.1545], ["Be", 0.5456, 0.2403, 0.2594], ["O", 0.5765, 0.3631, 0.57], ["Be", 0.761, 0.5233, 0.2329], ["Be", 0.2753, 0.9636, 0.5842], ["O", 0.8344, 0.5646, 0.1199], ["O", 0.9543, 0.0652, 0.7817], ["Be", 0.2718, 0.827, 0.3014], ["Be", 0.4907, 0.841, 0.4014], ["Be", 0.3323, 0.3935, 0.9578], ["Si", 0.3817, 0.6071, 0.0636], ["Be", 0.9013, 0.3528, 0.2391], ["Be", 0.431, 0.5831, 0.7095], ["Be", 0.0232, 0.7538, 0.8703], ["Be", 0.9687, 0.2077, 0.4033], ["Be", 0.9883, 0.4101, 0.8153], ["O", 0.6354, 0.9823, 0.6239], ["O", 0.2861, 0.5182, 0.9942], ["O", 0.9153, 0.7007, 0.9447], ["Be", 0.7037, 0.0923, 0.1018], ["O", 0.6159, 0.7688, 0.7134], ["O", 0.5269, 0.9681, 0.8131], ["Be", 0.7949, 0.9263, 0.29], ["O", 0.3235, 0.347, 0.8235], ["O", 0.8414, 0.4342, 0.5388], ["O", 0.2337, 0.9368, 0.9883], ["Be", 0.7581, 0.365, 0.8714], ["Be", 0.9448, 0.0061, 0.1107], ["O", 0.3983, 0.2868, 0.4877], ["Be", 0.5787, 0.7025, 0.5944], ["Be", 0.229, 0.9981, 0.1205], ["O", 0.0275, 0.7248, 0.5326], ["O", 0.6092, 0.212, 0.1202], ["O", 0.8276, 0.2372, 0.904], ["O", 0.2766, 0.1271, 0.058], ["O", 0.2255, 0.3621, 0.3881], ["O", 0.0529, 0.0993, 0.4041], ["O", 0.4122, 0.3279, 0.0502], ["Be", 0.0408, 0.0332, 0.2862], ["Be", 0.161, 0.0945, 0.493], ["O", 0.8985, 0.3461, 0.1013], ["Be", 0.7015, 0.6566, 0.7362], ["O", 0.0048, 0.8373, 0.7502], ["O", 0.5218, 0.501, 0.7668], ["Be", 0.7147, 0.6977, 0.354], ["Be", 0.8406, 0.6071, 0.8614], ["O", 0.5078, 0.1847, 0.9019], ["O", 0.2198, 0.7658, 0.6588], ["Be", 0.9274, 0.1992, 0.801], ["Be", 0.3482, 0.284, 0.3585], ["Be", 0.1461, 0.56, 0.9476], ["Si", 0.2408, 0.4459, 0.7494], ["Be", 0.4963, 0.2553, 0.5865], ["O", 0.0045, 0.3096, 0.3186], ["O", 0.3207, 0.7328, 0.0805], ["Be", 0.6284, 0.6892, 0.9758], ["Be", 0.4211, 0.8841, 0.7869], ["O", 0.4661, 0.1596, 0.6763], ["O", 0.1385, 0.7983, 0.3386], ["Be", 0.6207, 0.4478, 0.6729], ["Be", 0.891, 0.732, 0.5192], ["Be", 0.259, 0.299, 0.5364], ["Si", 0.9485, 0.6491, 0.0793], ["O", 0.1527, 0.9995, 0.651], ["O", 0.1155, 0.4634, 0.8275], ["O", 0.2262, 0.604, 0.4513], ["Si", 0.7024, 0.9024, 0.5254], ["O", 0.7777, 0.897, 0.8148], ["Be", 0.219, 0.4755, 0.4739], ["O", 0.8258, 0.8422, 0.5803], ["Be", 0.2911, 0.8152, 0.9737], ["O", 0.6212, 0.1607, 0.3482], ["Be", 0.678, 0.8515, 0.1596], ["O", 0.8523, 0.1255, 0.1202], ["O", 0.8358, 0.2212, 0.4464], ["O", 0.8965, 0.9419, 0.9964], ["O", 0.6633, 0.583, 0.6116], ["Be", 0.5051, 0.0276, 0.6726], ["O", 0.7417, 0.799, 0.2705], ["O", 0.731, 0.3828, 0.7378], ["Be", 0.7373, 0.1366, 0.4141], ["O", 0.2783, 0.0208, 0.4602], ["Be", 0.2023, 0.1215, 0.6987], ["Be", 0.4988, 0.3955, 0.4605], ["O", 0.397, 0.2057, 0.2601], ["O", 0.4928, 0.9663, 0.3582], ["Be", 0.2495, 0.7061, 0.7921], ["Be", 0.8153, 0.3592, 0.4306], ["O", 0.5399, 0.3769, 0.3112], ["O", 0.9376, 0.9396, 0.2608], ["Be", 0.138, 0.1791, 0.089]]}, "run_times": ["r²SCAN and HSE06 on the channel's crystal in our DFT code (8 atoms): 8 s on 16 vCPUs (Intel Xeon).", "melt, quench and vibrations of the glass with PET-MAD, 6 runs (145 atoms): 2,583 to 5,007 s each on 4 vCPUs (AMD EPYC).", "r²SCAN relaxation of the glass in our DFT code, 6 runs (145 atoms): 66 to 202 s each on 16 vCPUs (AMD EPYC).", "levels of the glass in our DFT code, once with HSE06 and twice with dielectric-dependent PBE0, 6 runs (145 atoms): 202 to 421 s each on 16 vCPUs (AMD EPYC, Intel Xeon).", "melt and quench of the insulator on the channel with PET-MAD, 10 runs (316 atoms): 1,033 to 3,113 s each on 16 vCPUs (AMD EPYC, Intel Xeon).", "r²SCAN relaxation of the stack in our DFT code, 10 runs (412 atoms): 125 to 394 s each on 16 vCPUs (AMD EPYC, Intel Xeon)."]}